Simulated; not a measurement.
{"formula": "Pt2CuAu8", "space_group": "C2/m", "property": "plasma frequency and Fermi velocity", "method": {"name": "r²SCAN", "program": "The DFT code and BoltzTraP2 26.3.1", "known_error": "In our tests on 28 metals, its plasma frequencies missed the measured ones by 13% in the median and were mostly too high, most of all in the magnets Fe and FeSn, at 1.7 and 2.6 times the measured."}, "notes": ["BoltzTraP2 interpolated the bands from 7192 irreducible k-points. The sums over the Fermi surface are at 300 K, without spin–orbit coupling. The plasma frequency is Drude's, unscreened. All electrons are taken to have one mean free path λ, which isn't calculated. Correlations that make electrons heavier are left out."], "structure": {"cell": {"a": 14.608, "b": 4.06, "c": 6.351, "beta": 104.67}, "sites": [["Pt", "4i", 0.2736, 0, 0.3674], ["Cu", "2a", 0, 0, 0], ["Au", "4i", 0.0908, 0, 0.4497], ["Au", "4i", 0.1803, 0, 0.9108], ["Au", "4i", 0.3645, 0, 0.8172], ["Au", "4i", 0.4548, 0, 0.2636]], "relaxed_in": "r²SCAN", "starting_structure": "a calculated one from the Alexandria database"}, "values": {"plasma_frequency_eV": 6.3, "rms_fermi_velocity_1e5_m_per_s": 8.99, "resistivity_times_mean_free_path_1e-16_ohm_m2": 11.7, "lowest_plasma_frequency_eV": 6.06, "highest_plasma_frequency_eV": 6.65, "resistivity_times_mean_free_path_along_best_axis_1e-16_ohm_m2": 10.8, "resistivity_times_mean_free_path_along_worst_axis_1e-16_ohm_m2": 12.4}, "ground_state": {"method": "r²SCAN", "program": "dft", "energy_above_hull_meV_per_atom": 48, "magnetic_order": "none"}, "notes_on_the_results": {"notes": ["The plasma frequency is 6.65 eV at 14° from the normal to the bc plane, 6.18 at 14° from c and 6.06 along b, with a root mean square of 6.30. On their own k-mesh, these sums have 0.31 states per eV and atom at the Fermi level.", "The resistivity times λ is 10.8 × 10⁻¹⁶ Ω m² at 19° from the normal to the bc plane, 12.0 at 19° from c and 12.4 along b, with a harmonic mean of 11.7."]}, "run_times": {"this_property": ["r²SCAN single point with band energies, 18 runs (11 atoms, 240 k-points): from 19 s (bands at 121 k-points) to 75 s (bands at 899 k-points) on 16 vCPUs, summing to 12 min.", "BoltzTraP2, band interpolation and Boltzmann transport, 4 runs (11 atoms, 6 bands): from 15 s (121 irreducible k-points) to 60 s (2,570 irreducible k-points) on 4 vCPUs (AMD EPYC), summing to 1.9 min.", "BoltzTraP2, band interpolation and Boltzmann transport (11 atoms, 6 bands, 7,192 irreducible k-points): 2.1 min on 32 vCPUs (Intel Xeon).", "Together these used 4.5 vCPU-hours."]}}